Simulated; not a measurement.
{"formula": "PdGa2I4Br2Cl2", "space_group": "C2/m", "property": "orbital make-up of the electronic states", "method": {"name": "r²SCAN+rVV10, with Löwdin's projections of the states", "program": "our DFT code", "known_error": "In our tests on 61 crystals, our DFT code and VASP agreed within 0.05 eV on a centre and 1 point on a share nine times in ten, but another choice of orbitals often changes a share by 10 to 60% of itself, and typically moves a centre by 0.1 eV, or by 0.3 for an early metal's d and 0.7 for a metal's p."}, "notes": ["Our DFT code projects the states on free atoms' orbitals, made orthogonal by Löwdin's method, and our own script averages over energy, so counts and shares are approximate.", "A shell's centre is the mean energy of the middle 80% of its filled states, over all its element's atoms, and its marks are the means around their 10% and 90% points. Its count includes its share of the bonds, so a formally empty shell has one too.", "Energies are from the valence-band top, and states are counted down to −12 eV, or −17 for Ga 4s, Ga 4p, I 5p, Br 4p and Cl 3p. A shell may have gaps between its marks, so its centre is a mean and needn't be a level. Weight in a distant band can pull a mark far out, and the centre too.", "The shares of the highest filled and the lowest empty state are means over any states that are degenerate with them. Those within 0.3 eV can differ, since a flatter band nearby can outweigh that state.", "The rest of the states lies in shells that aren't named, such as most elements' outer s, or in no orbital, as between the atoms. Most metals' empty p shells aren't projected on, so their neighbours' counts and shares take in part of that weight.", "These states are calculated without spin–orbit coupling, which would split Br 4p and I 5p."], "caution": "The crystal's structure or ground state is in some doubt; see the notes after the results.", "structure": {"cell": {"a": 12.966, "b": 7.868, "c": 7.258, "beta": 91.3}, "sites": [["Pd", "2a", 0, 0, 0], ["Ga", "4i", 0.2112, 0, 0.3451], ["I", "8j", 0.1143, 0.2369, 0.1586], ["Br", "4i", 0.1623, 0, 0.6487], ["Cl", "4i", 0.3754, 0, 0.3151]], "relaxed_in": "r²SCAN+rVV10", "starting_structure": "a calculated one from the Open Quantum Materials Database"}, "values": {"filled_shells": {"Pd 4d": {"electrons_per_atom": 9.1, "centre_eV": -1.68, "lower_mark_eV": -3.8, "upper_mark_eV": -0.2}, "Ga 4s": {"electrons_per_atom": 1.0, "centre_eV": -7.37, "lower_mark_eV": -14.6, "upper_mark_eV": -4.7}, "Ga 4p": {"electrons_per_atom": 1.6, "centre_eV": null, "lower_mark_eV": null, "upper_mark_eV": -1.9}, "I 5p": {"electrons_per_atom": 5.0, "centre_eV": -2.0, "lower_mark_eV": -4.2, "upper_mark_eV": -0.4}, "Br 4p": {"electrons_per_atom": 5.3, "centre_eV": -1.8, "lower_mark_eV": -4.0, "upper_mark_eV": -0.7}, "Cl 3p": {"electrons_per_atom": 5.4, "centre_eV": -2.21, "lower_mark_eV": -4.3, "upper_mark_eV": -1.1}}, "shares_within_0.3_eV_of_the_valence_band_top_percent": {"Pd 4d": 43, "I 5p": 43, "Br 4p": 7, "Cl 3p": 3, "Ga 4p": 1, "the rest": 3}, "shares_within_0.3_eV_of_the_conduction_band_bottom_percent": {"I 5p": 57, "Pd 4d": 34, "Br 4p": 3, "Ga 4p": 1, "the rest": 5}, "shares_of_the_highest_filled_state_percent": {"I 5p": 62, "Pd 4d": 35, "Br 4p": 1, "Cl 3p": 1}, "shares_of_the_lowest_empty_state_percent": {"I 5p": 54, "Pd 4d": 35, "Br 4p": 4, "Ga 4p": 2, "Cl 3p": 1, "the rest": 5}}, "ground_state": {"method": "r²SCAN+rVV10", "program": "our DFT code", "energy_above_hull_meV_per_atom": 7, "magnetic_order": "none"}, "notes_on_the_results": {"notes": ["Part of Ga 4p lies far down, among the s bands, which pull its lower mark down to −14.3 eV, and can pull its centre too, which comes out at −6.17 eV, so neither is given as a value.", "The remaining notes are on the crystal's structure and ground state.", "In our tests on crystals of molecules, so narrow a gap in r²SCAN+rVV10 was typically 25 to 40% narrower than HSE06's."]}, "run_times": {"this_property": ["Our DFT code, r²SCAN+rVV10 single point with density of states (11 atoms, 4×4×4 k-mesh, 648-point k-mesh for the density of states): 56 s on 16 vCPUs (Intel Xeon)."]}}